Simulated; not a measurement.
{"formula": "Cs3YU2Se6", "space_group": "C2/m", "property": "band gap", "method": {"name": "HSE06, without phonons or spin–orbit coupling", "program": "dft", "known_error": "We have no test on such magnets, and in our tests on four magnetic dioxides of actinides HSE06 missed the measured gap by 0.3 eV on average."}, "notes": ["Whether the gap is direct is judged in the zone of the magnetic cell, which is twice as large as the crystal's primitive cell and folds its bands.", "HSE06 with spin–orbit coupling isn't set up here for magnets.", "Spin–orbit coupling, which is left out, splits a partly filled f shell, and may change this gap markedly.", "The remaining notes are on the crystal's structure and ground state.", "A partly filled 5f shell has several states in r²SCAN, and a calculation can end in one that is up to 0.1 eV per atom above the lowest, with another gap and another ranking of the magnetic orders.", "The ground state's moments on uranium are the spins alone, without the orbital moments that spin–orbit coupling brings. The real moments on uranium, and their order, may be quite different, or they may vanish.", "r²SCAN puts the filled 5f levels of uranium too high and the empty ones too low, so the real gap may be much wider than r²SCAN's.", "The ground state's band edges weren't searched for again with spin–orbit coupling, so its gap with that may be too wide. The ground state's two gaps alone don't show whether spin–orbit coupling has inverted the bands.", "r²SCAN+rVV10 can choose the wrong magnetic order, or give one to a crystal that really has none."], "structure": {"cell": {"a": 7.436, "b": 12.88, "c": 8.711, "beta": 106.54}, "sites": [["Cs", "2a", 0, 0, 0], ["Cs", "4g", 0, 0.3323, 0], ["Y", "2d", 0, 0.5, 0.5], ["U", "4h", 0, 0.1665, 0.5], ["Se", "4i", 0.2367, 0, 0.6905], ["Se", "8j", 0.2268, 0.3365, 0.6899]], "relaxed_in": "r²SCAN+rVV10", "starting_structure": "a calculated one from the Alexandria database"}, "values": {"band_gap_eV": 1.1, "gap_type": "direct", "least_direct_gap_eV": 1.1, "band_gap_with_spin_orbit_eV": null}, "ground_state": {"method": "r²SCAN+rVV10", "program": "dft", "energy_above_hull_meV_per_atom": 4, "band_gap_eV": 0.25, "band_gap_with_spin_orbit_eV": 0.12, "magnetic_order": "antiferromagnetic"}, "run_times": {"this_property": ["HSE06 single point with band energies, 2 runs (24 atoms, 12 k-points, bands at 8 k-points, spin-polarised): 80 to 89 min each on 32 vCPUs (Intel Xeon).", "PBEsol+U single point, 2 runs (24 atoms, 4 k-points, spin-polarised): 41 s to 16 min each on 4 vCPUs (Intel Xeon).", "PBEsol+U search for the lowest filling of the orbitals (24 atoms, 4 k-points, spin-polarised, light settings): 13 min on 4 vCPUs (Intel Xeon).", "Together these used 92 vCPU-hours."]}}